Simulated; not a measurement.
{"formula": "Hf3ZrSb2P2", "space_group": "P3m1", "property": "Bader charges", "method": {"name": "r²SCAN, with Bader's analysis of the density", "program": "our DFT code", "known_error": "In our tests on over 100 crystals, our DFT code's and VASP's mean charges of an element differed by 0.01 e in the median, and by about 0.3 e at most, in perchlorates, where our DFT code's match a calculation with all the electrons."}, "notes": ["A Bader charge is not an oxidation state: in a salt it's usually smaller, and in an alloy it also counts how the atoms share the space.", "Our own script averages the atoms' charges, and gives any maximum of the density on a bond between two like atoms of a non-metal or metalloid to those atoms.", "Electrons between the atoms, as in an electride, count as an atom's unless the density has a maximum there.", "The values leave out spin–orbit coupling."], "structure": {"cell": {"a": 3.815, "c": 13.157}, "sites": [["Hf", "1a", 0, 0, 0], ["Hf", "1a", 0, 0, 0.2933], ["Hf", "1b", "1/3", "2/3", 0.4973], ["Zr", "1b", "1/3", "2/3", 0.7936], ["Sb", "1a", 0, 0, 0.6438], ["Sb", "1b", "1/3", "2/3", 0.1468], ["P", "1c", "2/3", "1/3", 0.3953], ["P", "1c", "2/3", "1/3", 0.8991]], "relaxed_in": "r²SCAN", "starting_structure": "a calculated one from the Open Quantum Materials Database"}, "values": {"mean_charges_e": {"Hf": 1.63, "Zr": 1.57, "Sb": -1.28, "P": -1.95}, "mean_basin_volumes_Å3": {"Hf": 14.4, "Zr": 14.7, "Sb": 30.7, "P": 23.3}}, "ground_state": {"method": "r²SCAN", "program": "our DFT code", "energy_above_hull_meV_per_atom": 0, "magnetic_order": "none"}, "run_times": {"this_property": ["Our DFT code, r²SCAN single point with Bader charges (8 atoms, 676 k-points): 41 s on 4 vCPUs (AMD EPYC)."]}}